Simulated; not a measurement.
{"formula": "La2Ni15Ag2", "space_group": "R-3m", "property": "electric field gradients and quadrupole couplings", "method": {"name": "r²SCAN", "program": "our DFT code", "known_error": "In our tests on 74 crystals, none a known magnet or with a U, 83 quadrupole couplings lay typically 10% from the measured ones, but small ones can be far off, and in four salts with nearly degenerate d orbitals Fe's Mössbauer splittings were mostly 1.6 to 3 times too large."}, "notes": ["The gradients are for atoms at rest. Vzz is the tensor's principal value of largest size. A coupling is the size of eQVzz/h, for the isotope's tabulated quadrupole moment Q (Stone, IAEA, INDC(NDS)-0833, 2021). A site's number counts its element's sites in the structure's order.", "The gradients are those of the magnetic state, whose order, uneven filling of the orbitals or slight distortion can give a site a gradient or an asymmetry that the structure's symmetry forbids. Where it makes a site's atoms differ, the largest is given. An NQR line leaves out the hyperfine field of that order, which would split it.", "The remaining notes are on the crystal's structure and ground state.", "r²SCAN can give a metal moments that are too large, or that the real one lacks, and can choose the wrong order."], "caution": "Some of these results are doubtful; see the notes after them.", "structure": {"cell": {"a": 8.496, "c": 12.2}, "sites": [["La", "6c", 0, 0, 0.348], ["Ni", "9d", 0.5, 0, 0.5], ["Ni", "18f", 0.2967, 0, 0], ["Ni", "18h", 0.1677, 0.8323, 0.1772], ["Ag", "6c", 0, 0, 0.1041]], "relaxed_in": "r²SCAN", "starting_structure": "a guess, made by putting other elements into a known structure and scaling its cell"}, "values": {"sites": {"La": {"Vzz_1e21_V_per_m2": 6.41, "asymmetry": 0.0, "Vzz_axis": "along c (towards a neighbouring Ag)", "isotope": "139La", "quadrupole_coupling_size_MHz": 31.9, "highest_NQR_line_MHz": 6.84}, "Ni1": {"Vzz_1e21_V_per_m2": 1.34, "asymmetry": 0.79, "isotope": "61Ni", "quadrupole_coupling_size_MHz": 5.24, "highest_NQR_line_MHz": 2.88}, "Ni2": {"Vzz_1e21_V_per_m2": 1.67, "asymmetry": 0.33, "isotope": "61Ni", "quadrupole_coupling_size_MHz": 6.52, "highest_NQR_line_MHz": 3.32}, "Ni3": {"Vzz_1e21_V_per_m2": 1.01, "asymmetry": 0.92, "isotope": "61Ni", "quadrupole_coupling_size_MHz": 3.97, "highest_NQR_line_MHz": 2.25}, "Ag": {"Vzz_1e21_V_per_m2": 8.73, "asymmetry": 0.0}}}, "ground_state": {"method": "r²SCAN", "program": "our DFT code", "energy_above_hull_meV_per_atom": 84, "magnetic_order": "ferromagnetic"}, "notes_on_the_results": {"notes": ["The gradient at Ni1, Ni2 and Ni3 is less sure than the known error says. In our repeats of gradients over 0.3 × 10²¹ V/m² that passed our other checks, our DFT code's and VASP's sizes differed by over a quarter at 17 of 48 sites of Ni and 12 of 44 of Ir, against 4% of all others.", "At Ni1, Ni2, Ni3 and Ag, a coarser mesh of k-points may change the gradient by up to a quarter, or by 0.04 × 10²¹ V/m² where it is small.", "Where the asymmetry is near 1, Vzz's sign and axis say little."]}, "run_times": {"this_property": ["Our DFT code, r²SCAN single point with electric field gradients, 2 runs (19 atoms, spin-polarised): 65 s (400 k-points) and 2.6 min (864 k-points) on 16 vCPUs (Intel Xeon)."]}}